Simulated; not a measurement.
{"kind": "the pinning of a ferroelectric domain wall by a point defect", "material": "HfO₂", "phase": "the polar orthorhombic phase (Pca2₁), with its long axis a, its polar and spacer layers of oxygen stacked along b, and its polar axis c. Its non-polar parent is taken as the cubic fluorite", "condition": "on its own relaxed lattice", "wall": "180° wall on (010), with the tetragonal pattern reversed and the polar layers in register, which is locally Pbca", "domains": "B is A under the operation (a,b,−c) about a cation's site of the cubic fluorite. The tetragonal pattern is the oxygen columns' alternating shift along a.", "route": "As the wall moves, each oxygen stays within its own tetrahedron of cations. A layer at the wall can shear into the monoclinic phase, which may be lower, and isn't counted as a form of this wall.", "defect": "Y in place of Hf paired with a vacancy of O, with a charge of +1", "site": "at (0, 0, 0) and (0.25, −0.25, −0.25) of the non-polar parent's cell. The oxygen's site has 3 cation neighbours in A and 3 in B", "method": "Plane-wave PAW DFT at 0 K, with no applied field and no zero-point energy, in our DFT code, whose builds are named with the runs below. The main method is r²SCAN+rVV10, on whose forces the structures were relaxed. The periodic cell has 168 sites and two walls, and is 35 Å long. Its vectors are held at the clean cell's, midway through a step. The defect repeats every 7.3 Å along the wall, one to 53 Å², and every energy is for that area. A uniform background balances its charge, with no correction. Its images make a charged sheet, whose field can attract a wall that is more polarisable than a domain. One wall was put at 4 places, 5.0 Å apart. At each, the defect began on its own site, wherever the switching had carried that, and its diffusion wasn't searched. Deep in a domain the defect lies 11.9 Å or more from either wall. Each time DFT relaxed it, the learned potential PET-MAD then relaxed 11 shaken copies, and DFT tried the lowest other forms that it found, and those from the wall's other places, if any. PET-MAD also relaxed up to 25 starts each time with one nearby oxygen moved by about 1 Å. DFT tried up to three low forms from those, and any like forms from the other places, short of a hop, which lowered none of the structures. Switching carries one part of the defect along, and a wall that leaves it behind wasn't calculated. A wall's stated distance leaves out any slide or lean of under a fifth of a step. At its lowest place, the host's moves and any empty site count from a clean cell whose wall lies only about there, which can shift them by 0.1 Å or more. A climbing elastic band joins each place to the next. It began on the clean wall's path, and on another too where PET-MAD found a lower one from other orders of the moving rows. The values in r²SCAN, PBEsol, LDA and HSE06 are single points on the main method's structures, stretched to each one's own lattice, which tend to agree better than separate relaxations would. Our DFT code's energies are on a shifted 2×2×1 k-mesh, at a cutoff of 540 eV (510 in HSE06). Its search for lower electronic states was on for each of those points, which were closed shells, without spin.", "numerical_checks": "For 55 cases in AlN, GaN and ZnO, a cell of 1.5 or 2 times the area, with longer columns, changed 54 bindings by 0.012 eV on average (7% of their mean size, and 0.15 eV at most, though some under 0.04 eV rose by half or more), and one by 0.22 eV, or 46% (GaN's N vacancy with a charge of +3, which took another form in the wider cell). But the barrier through the defect, less the clean wall's, fell in 46 of the 47 that have one, on average by about 100% of its mean size, and in nine enough to change its sign. For three defects in PbTiO₃, at 2.25 times the area, those two changes were 27% and 87%. For six at HfO₂'s Pbca wall, at twice the area, they were 7% and 104%, and for a charged vacancy the second changed sign. At another of HfO₂'s (010) walls three bindings fell by 8 to 38%, most for a charged vacancy that had held the wall partway through a step. So barriers, and such bindings, hold only for the cell that is named. Other walls of fluorites, and the niobates, hadn't been compared so. In 16 cases VASP's bindings on the same structures differed by 4% on average. Three times as many shaken copies changed none of 15 defects in AlN, HfO₂ and PbTiO₃ by over 1 meV, but shakes can miss a lower form altogether. Only fluorites can have had such starts, and the method says if they did. ", "series": ["The 180° wall on (010), with the tetragonal pattern reversed and the polar layers in register, which is locally Pbca, moving so that each oxygen stays within its own tetrahedron of cations, in HfO₂, on its own relaxed lattice, with a defect at (0, 0, 0) and (0.25, −0.25, −0.25) of the non-polar parent's cell, in a supercell of 168 sites, changing the defect", "The 180° wall on (010), with the tetragonal pattern reversed and the polar layers in register, which is locally Pbca, moving so that each oxygen stays within its own tetrahedron of cations, with Y in place of a cation paired with a vacancy of O, with a charge of +1, at (0, 0, 0) and (0.25, −0.25, −0.25) of the non-polar parent's cell, in a supercell of 168 sites, changing the crystal"], "lab_check": "No measured wall energy, barrier or binding energy was found for HfO₂ or ZrO₂, so these values are unchecked. Of the first twelve 180° walls calculated in Hf₀.₅Zr₀.₅O₂, the main method's lowest is the one that is locally Pbca, which is the one that has been imaged (PMC8814215). That is a weak test, since earlier calculations agree. A preprint's line scans find more La at two of HfO₂'s walls than in the domains (arXiv:2603.15041), and our mark, set beforehand, was that La paired with a vacancy binds by over 0.05 eV at more than half of the walls. It does so at four of the six that were calculated, one of them by only 0.07 eV, and the other two give no binding, since the vacancy hops. That too is weak, as it tests only a sign, and our rule for telling a hop was settled after those runs.", "frame": "The wall lies in the xy plane, with the domain A above it and B below, and a step moves it upwards, so that B grows. From the non-polar parent, A's cations are shifted against its anions towards +x, and B's towards −x, and at a 90° wall both towards +z as well. A row is a line of atoms along x.", "meanings": "The binding energy is how far the lowest of the wall's places lies below the defect deep in the domain that it prefers. It's about zero or negative for a defect that repels the wall. It's counted from the named site, and another may be far lower even in a domain. The highest climb is the largest rise from any place to a later one as the wall passes, where steps beyond those calculated are taken to have the clean barrier.", "binding_energy_eV": {"r²SCAN+rVV10": 0.004, "r²SCAN": 0.005, "PBEsol": 0.005, "LDA": 0.004, "HSE06": 0.004}, "energy_deep_in_B_less_that_deep_in_A_eV": {"r²SCAN+rVV10": 0.237, "r²SCAN": 0.235, "PBEsol": 0.196, "LDA": 0.205, "HSE06": 0.245}, "clean_wall's_barrier_eV": {"r²SCAN+rVV10": 2.124, "r²SCAN": 2.063, "PBEsol": 1.937, "LDA": 1.975, "HSE06": 1.934}, "barrier_of_the_step_through_the_defect_upwards_and_downwards_eV": {"r²SCAN+rVV10": [0.753, 0.479], "r²SCAN": [0.756, 0.485], "PBEsol": [0.694, 0.454], "LDA": [0.677, 0.428], "HSE06": [0.687, 0.422]}, "highest_climb_to_pass_the_defect_upwards_and_downwards_eV": {"r²SCAN+rVV10": [2.365, 2.222], "r²SCAN": [2.303, 2.148], "PBEsol": [2.138, 2.026], "LDA": [2.184, 2.088], "HSE06": [2.183, 2.021]}, "agreement": "Every method puts the defect's binding energy to the wall within 0.02 of zero. The methods agree on the sign of the barrier of the step through the defect, as the mean of its two directions, less the clean wall's, and span 10% of the largest value. The methods agree on the sign of the highest climb to pass the defect, in the harder direction, less the clean wall's barrier, and span 19% of the largest value.", "as_the_wall_passes": {"states": ["defect deep in A", "wall 8.2 Å below the pair's middle", "top of band 1", "wall 3.1 Å below the pair's middle", "top of band 2", "wall 1.9 Å above the pair's middle", "top of band 3", "wall 6.9 Å above the pair's middle", "defect deep in B"], "energies_eV": {"r²SCAN+rVV10": [0.0, -0.004, 2.258, 0.036, 0.789, 0.309, 2.056, 0.256, 0.237], "r²SCAN": [0.0, -0.005, 2.174, 0.026, 0.782, 0.297, 2.043, 0.257, 0.235], "PBEsol": [0.0, -0.005, 2.047, 0.021, 0.716, 0.262, 1.866, 0.216, 0.196], "LDA": [0.0, -0.004, 2.119, 0.031, 0.707, 0.279, 1.835, 0.223, 0.205], "HSE06": [0.0, -0.004, 2.054, 0.034, 0.721, 0.299, 1.896, 0.269, 0.245]}}, "in_r²SCAN+rVV10": {"clean_wall_energy_mJ_per_m2": -39, "single_domain": {"lattice_Å": {"a": 5.231, "b": 5.018, "c": 5.043}, "change_of_polarisation_as_the_wall_passes_by_Berry_phases_µC_per_cm2": 108.0}, "deep_in_A": {"Y in place of Hf": {"distances_to_the_nearest_counter_ions_Å": [2.17, 2.2, 2.21, 2.25, 2.26, 2.27, 2.73, 3.53], "Bader_charge": 2.24}, "a vacancy of O": {"distances_of_the_nearest_counter_ions_from_the_empty_site_Å": [2.16, 2.26, 2.39, 3.27]}, "from_the_first_part_to_the_second_Å": [-1.84, 0.58, -0.96], "furthest_move_of_a_host_atom": "O, by 0.50 Å"}, "deep_in_B": {"Y in place of Hf": {"distances_to_the_nearest_counter_ions_Å": [2.11, 2.13, 2.22, 2.24, 2.28, 2.32, 3.03, 3.4], "Bader_charge": 2.22}, "a vacancy of O": {"distances_of_the_nearest_counter_ions_from_the_empty_site_Å": [2.28, 2.32, 2.35, 3.24]}, "from_the_first_part_to_the_second_Å": [-0.74, 1.91, -1.01], "furthest_move_of_a_host_atom": "Hf, by 0.29 Å"}, "at_the_lowest_of_the_wall's_places": {"Y in place of Hf": {"distances_to_the_nearest_counter_ions_Å": [2.17, 2.21, 2.21, 2.25, 2.26, 2.27, 2.74, 3.53], "Bader_charge": 2.24}, "a vacancy of O": {"distances_of_the_nearest_counter_ions_from_the_empty_site_Å": [2.17, 2.26, 2.39, 3.28]}, "from_the_first_part_to_the_second_Å": [-1.86, 0.58, -0.96], "furthest_move_of_a_host_atom": "O, by 0.50 Å"}}, "from_the_last_filled_level_to_the_first_empty_one_on_the_k-mesh_deep_in_A_deep_in_B_and_at_the_lowest_place_eV": {"about": "The charged sheet bends the bands across this cell, which can narrow these by 1 eV or more, and in a squat cell its images can widen them. So they're neither the crystal's gap nor a lone defect's level.", "r²SCAN+rVV10": [3.88, 3.49, 3.86], "HSE06": [4.93, 4.56, 4.91], "with_the_walls_and_no_defect": {"r²SCAN+rVV10": 5.1, "HSE06": 6.25}}, "structure_in_r²SCAN+rVV10": {"about": "The atoms within 3.9 Å of the first-named part of the defect at the lowest of the wall's places, in Å from it.", "atoms": ["Y 0.000 0.000 0.000", "O 1.014 -1.012 -1.626", "O -1.403 -1.296 1.102", "O 1.178 -1.493 1.129", "O 0.855 1.776 -1.092", "O -1.371 1.397 1.139", "O 1.255 1.223 1.443", "O -1.595 -1.636 -1.505", "Hf 2.494 2.396 0.059", "Hf 2.457 -0.190 2.429", "Hf -0.112 -2.522 2.457", "O 0.642 -0.754 3.388", "Hf -2.630 -0.233 2.393", "Hf 2.393 -2.655 0.086", "Hf -0.087 2.700 2.363", "O 3.361 0.747 -1.083", "Hf -2.650 2.577 0.086", "Hf 0.066 -2.567 -2.684", "Hf 2.606 -0.305 -2.680", "Hf 0.046 2.628 -2.682", "Hf -2.549 -2.835 0.059", "O 0.979 -3.581 -1.107", "Hf -2.600 -0.375 -2.861", "O -1.646 3.135 -1.601"]}, "run_times": ["r²SCAN+rVV10 relaxation of the unit cell in our DFT code, with starts or steps proposed by the learned potential PET-MAD, and its Berry phases (12 atoms): 73 s on 8 vCPUs (AMD EPYC).", "r²SCAN+rVV10 relaxations and elastic bands of a clean wall in our DFT code, with starts or steps proposed by the learned potential PET-MAD and a rough term for long-range fields (84 atoms): 2,185 s on 16 vCPUs (AMD EPYC).", "r²SCAN+rVV10 single points in our DFT code, with a search for lower electronic states, 3 runs (84 to 168 atoms): 265 to 3,380 s each on 16 vCPUs (AMD EPYC, AMD EPYC 9755).", "r²SCAN+rVV10 relaxations and elastic bands of the clean wall in the defect's cell, in our DFT code, with starts or steps proposed by the learned potential PET-MAD (168 atoms): 2,914 s on 16 vCPUs (AMD EPYC).", "r²SCAN+rVV10 relaxations of the defect with the wall at one place, in our DFT code, with starts or steps proposed by the learned potential PET-MAD, 6 runs (167 atoms): 322 to 903 s each on 16 vCPUs (AMD EPYC, AMD EPYC 9755, Intel Xeon).", "r²SCAN+rVV10 relaxations in our DFT code, where the defect's forms at the wall's places differed, from each other's: 7 s on 16 vCPUs (AMD EPYC 9755).", "a search by the learned potential PET-MAD for forms of the defect with one anion moved far, and r²SCAN+rVV10 relaxations in our DFT code of any low ones, 6 runs (167 atoms): 188 to 707 s each on 16 vCPUs (AMD EPYC, Intel Xeon).", "r²SCAN+rVV10 elastic bands of one step of the wall, in our DFT code, with starts or steps proposed by the learned potential PET-MAD, 3 runs (167 atoms): 1,742 to 2,847 s each on 16 vCPUs (AMD EPYC, AMD EPYC 9R45).", "r²SCAN relaxation of the unit cell in our DFT code, with starts or steps proposed by the learned potential PET-MAD, and its Berry phases (12 atoms): 61 s on 8 vCPUs (AMD EPYC).", "r²SCAN single points in our DFT code, with a search for lower electronic states, 2 runs (167 to 168 atoms): 803 to 1,804 s each on 16 vCPUs (Intel Xeon).", "PBEsol relaxation of the unit cell in our DFT code, with starts or steps proposed by the learned potential PET-MAD, and its Berry phases (12 atoms): 63 s on 8 vCPUs (AMD EPYC).", "PBEsol single points in our DFT code, with a search for lower electronic states, 2 runs (167 to 168 atoms): 190 to 368 s each on 16 vCPUs (AMD EPYC, Intel Xeon).", "LDA relaxation of the unit cell in our DFT code, with starts or steps proposed by the learned potential PET-MAD, and its Berry phases (12 atoms): 55 s on 8 vCPUs (AMD EPYC).", "LDA single points in our DFT code, with a search for lower electronic states, 2 runs (167 to 168 atoms): 209 to 571 s each on 16 vCPUs (AMD EPYC, Intel Xeon).", "HSE06 relaxation of the unit cell in our DFT code, with starts or steps proposed by the learned potential PET-MAD (12 atoms): 63 s on 8 vCPUs (AMD EPYC).", "HSE06 single points in our DFT code, with a search for lower electronic states (168 atoms): 111 s on one H100.", "HSE06 single points in our DFT code, with a search for lower electronic states (167 atoms): 11,946 s on 16 vCPUs (AMD EPYC)."]}